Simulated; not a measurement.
{"series": "Ions by the loss of Me from SnMeₙI, in the gas", "what_changes": "the number of Me ligands, n", "about": "These values are gathered from the members' own records, and the series may have further members that aren't given here. A pair of members is compared in the methods that have both. The methods disagree on it if two put it in opposite orders, each by more than any stated margin, and it's otherwise too close to tell if one is within that margin. Signs are counted likewise. A percentage is null where the mean size is within the margin. Agreement between methods doesn't show that they're right.", "quantities": [{"quantity": "the threshold at 0 K of dissociative attachment, with the electron on what is lost, in eV", "methods_and_checks": ["A threshold is the least energy that an electron has to bring for the parts at rest, with no barrier or resonance calculated, and a negative one means that the step gives out energy. Single points in PySCF, in a triple-zeta basis with diffuse functions (quadruple zeta for CCSD(T)), on ωB97X-D3(BJ) structures, with a shared spin–orbit shift and, unless the value is vertical, zero-point energy. A member may never have been made. Each ion has the lowest form that any start reached. Other isomers weren't searched for, and may lie lower. Thresholds of attachment aren't checked against measurements."], "members": [{"member": "e⁻ + SnMeI → SnI + CH3⁻", "ωB97M-V": 2.25, "PBE0-D3(BJ)": 2.32, "r²SCAN-D4": 2.22, "B2GP-PLYP-D3(BJ)": 2.3, "CCSD(T)": 2.24}, {"member": "e⁻ + SnMe2I → SnMeI + CH3⁻", "ωB97M-V": 1.36, "PBE0-D3(BJ)": 1.49, "r²SCAN-D4": 1.47, "B2GP-PLYP-D3(BJ)": 1.35, "CCSD(T)": 1.31}, {"member": "e⁻ + SnMe3I → SnMe2I + CH3⁻", "ωB97M-V": 2.85, "PBE0-D3(BJ)": 2.87, "r²SCAN-D4": 2.72, "B2GP-PLYP-D3(BJ)": 2.87, "CCSD(T)": 2.87}], "agreement": {"margin": 0.05, "all methods": {"on_each_member's_sign": {"agree": 3, "disagree": 0}, "on_each_pair's_order": {"agree": 3, "disagree": 0}}, "PBE0-D3(BJ) against ωB97M-V": {"on_each_member's_sign": {"agree": 3, "disagree": 0}, "on_each_pair's_order": {"agree": 3, "disagree": 0}, "mean_difference": 0.0733, "mean_absolute_difference_as_percent_of_the_mean_size": 3.4, "mean_absolute_difference_in_changes_between_members_as_percent_of_their_mean_size": 7.4}, "r²SCAN-D4 against ωB97M-V": {"on_each_member's_sign": {"agree": 3, "disagree": 0}, "on_each_pair's_order": {"agree": 3, "disagree": 0}, "mean_difference": -0.0167, "mean_absolute_difference_as_percent_of_the_mean_size": 4.2, "mean_absolute_difference_in_changes_between_members_as_percent_of_their_mean_size": 16.1}, "B2GP-PLYP-D3(BJ) against ωB97M-V": {"on_each_member's_sign": {"agree": 3, "disagree": 0}, "on_each_pair's_order": {"agree": 3, "disagree": 0}, "mean_difference": 0.02, "mean_absolute_difference_as_percent_of_the_mean_size": 1.2, "mean_absolute_difference_in_changes_between_members_as_percent_of_their_mean_size": 4.0}, "CCSD(T) against ωB97M-V": {"on_each_member's_sign": {"agree": 3, "disagree": 0}, "on_each_pair's_order": {"agree": 3, "disagree": 0}, "mean_difference": -0.0133, "mean_absolute_difference_as_percent_of_the_mean_size": 1.2, "mean_absolute_difference_in_changes_between_members_as_percent_of_their_mean_size": 4.7}}}, {"quantity": "the threshold at 0 K of dissociative ionisation, in eV", "methods_and_checks": ["A threshold is the least energy that an electron has to bring for the parts at rest, with no barrier or resonance calculated, and a negative one means that the step gives out energy. Single points in PySCF, in a triple-zeta basis with diffuse functions (quadruple zeta for CCSD(T)), on ωB97X-D3(BJ) structures, with a shared spin–orbit shift and, unless the value is vertical, zero-point energy. A member may never have been made. Each ion has the lowest form that any start reached. Other isomers weren't searched for, and may lie lower. The check that follows covers only the members that are marked as within it. On 16 measured thresholds of dissociative ionisation (of halomethanes, three hydrides and three carbonyls), ωB97M-V is off by a mean of 0.25 eV (2.1%), which passes the limit of 3% that was set beforehand, as do its trends."], "members": [{"member": "e⁻ + SnMeI → SnI⁺ + CH3 + 2 e⁻", "ωB97M-V": 9.33, "PBE0-D3(BJ)": 9.26, "r²SCAN-D4": 9.15, "B2GP-PLYP-D3(BJ)": 9.19, "CCSD(T)": 9.27}, {"member": "e⁻ + SnMe2I → SnMeI⁺ + CH3 + 2 e⁻", "ωB97M-V": 9.69, "PBE0-D3(BJ)": 9.56, "r²SCAN-D4": 9.43, "B2GP-PLYP-D3(BJ)": 9.52, "CCSD(T)": 9.66}, {"member": "e⁻ + SnMe3I → SnMe2I⁺ + CH3 + 2 e⁻", "ωB97M-V": 9.72, "PBE0-D3(BJ)": 9.58, "r²SCAN-D4": 9.46, "B2GP-PLYP-D3(BJ)": 9.58, "CCSD(T)": 9.73}], "agreement": {"margin": 0.05, "all methods": {"on_each_member's_sign": {"agree": 3, "disagree": 0}, "on_each_pair's_order": {"agree": 2, "disagree": 0, "too_close_to_tell": 1}}, "PBE0-D3(BJ) against ωB97M-V": {"on_each_member's_sign": {"agree": 3, "disagree": 0}, "on_each_pair's_order": {"agree": 2, "disagree": 0, "too_close_to_tell": 1}, "mean_difference": -0.113, "mean_absolute_difference_as_percent_of_the_mean_size": 1.2, "mean_absolute_difference_in_changes_between_members_as_percent_of_their_mean_size": 17.9}, "r²SCAN-D4 against ωB97M-V": {"on_each_member's_sign": {"agree": 3, "disagree": 0}, "on_each_pair's_order": {"agree": 2, "disagree": 0, "too_close_to_tell": 1}, "mean_difference": -0.233, "mean_absolute_difference_as_percent_of_the_mean_size": 2.4, "mean_absolute_difference_in_changes_between_members_as_percent_of_their_mean_size": 20.5}, "B2GP-PLYP-D3(BJ) against ωB97M-V": {"on_each_member's_sign": {"agree": 3, "disagree": 0}, "on_each_pair's_order": {"agree": 2, "disagree": 0, "too_close_to_tell": 1}, "mean_difference": -0.15, "mean_absolute_difference_as_percent_of_the_mean_size": 1.6, "mean_absolute_difference_in_changes_between_members_as_percent_of_their_mean_size": 7.7}, "CCSD(T) against ωB97M-V": {"on_each_member's_sign": {"agree": 3, "disagree": 0}, "on_each_pair's_order": {"agree": 2, "disagree": 0, "too_close_to_tell": 1}, "mean_difference": -0.0267, "mean_absolute_difference_as_percent_of_the_mean_size": 0.3, "mean_absolute_difference_in_changes_between_members_as_percent_of_their_mean_size": 17.9}}}, {"quantity": "the threshold at 0 K of dissociative attachment, with the electron on what remains, in eV", "methods_and_checks": ["A threshold is the least energy that an electron has to bring for the parts at rest, with no barrier or resonance calculated, and a negative one means that the step gives out energy. Single points in PySCF, in a triple-zeta basis with diffuse functions (quadruple zeta for CCSD(T)), on ωB97X-D3(BJ) structures, with a shared spin–orbit shift and, unless the value is vertical, zero-point energy. A member may never have been made. Each ion has the lowest form that any start reached. Other isomers weren't searched for, and may lie lower. Thresholds of attachment aren't checked against measurements."], "members": [{"member": "e⁻ + SnMeI → SnI⁻ + CH3", "ωB97M-V": 0.83, "PBE0-D3(BJ)": 0.72, "r²SCAN-D4": 0.51, "B2GP-PLYP-D3(BJ)": 0.81, "CCSD(T)": 0.77}, {"member": "e⁻ + SnMe2I → SnMeI⁻ + CH3", "ωB97M-V": 0.03, "PBE0-D3(BJ)": 0.02, "r²SCAN-D4": -0.13, "B2GP-PLYP-D3(BJ)": -0.03, "CCSD(T)": -0.03}, {"member": "e⁻ + SnMe3I → SnMe2I⁻ + CH3", "ωB97M-V": 0.45, "PBE0-D3(BJ)": 0.45, "r²SCAN-D4": 0.24, "B2GP-PLYP-D3(BJ)": 0.38, "CCSD(T)": 0.42}], "agreement": {"margin": 0.05, "all methods": {"on_each_member's_sign": {"agree": 2, "disagree": 0, "too_close_to_tell": 1}, "on_each_pair's_order": {"agree": 3, "disagree": 0}}, "PBE0-D3(BJ) against ωB97M-V": {"on_each_member's_sign": {"agree": 2, "disagree": 0, "too_close_to_tell": 1}, "on_each_pair's_order": {"agree": 3, "disagree": 0}, "mean_difference": -0.04, "mean_absolute_difference_as_percent_of_the_mean_size": 9.2, "mean_absolute_difference_in_changes_between_members_as_percent_of_their_mean_size": 13.7}, "r²SCAN-D4 against ωB97M-V": {"on_each_member's_sign": {"agree": 2, "disagree": 0, "too_close_to_tell": 1}, "on_each_pair's_order": {"agree": 3, "disagree": 0}, "mean_difference": -0.23, "mean_absolute_difference_as_percent_of_the_mean_size": 52.7, "mean_absolute_difference_in_changes_between_members_as_percent_of_their_mean_size": 20.0}, "B2GP-PLYP-D3(BJ) against ωB97M-V": {"on_each_member's_sign": {"agree": 2, "disagree": 0, "too_close_to_tell": 1}, "on_each_pair's_order": {"agree": 3, "disagree": 0}, "mean_difference": -0.05, "mean_absolute_difference_as_percent_of_the_mean_size": 11.5, "mean_absolute_difference_in_changes_between_members_as_percent_of_their_mean_size": 6.3}, "CCSD(T) against ωB97M-V": {"on_each_member's_sign": {"agree": 2, "disagree": 0, "too_close_to_tell": 1}, "on_each_pair's_order": {"agree": 3, "disagree": 0}, "mean_difference": -0.05, "mean_absolute_difference_as_percent_of_the_mean_size": 11.5, "mean_absolute_difference_in_changes_between_members_as_percent_of_their_mean_size": 3.7}}}]}